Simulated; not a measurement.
{"formula": "Ta2AlC", "space_group": "P6_3/mmc", "property": "the elastic constants, and the bulk, shear and Young's moduli", "method": {"name": "small strains, starting from the crystal as relaxed in MS2", "program": "VASP 6.6.1", "run_in": "MS2", "as_run": ["VASP strained the relaxed crystal, in MS2."], "in_general": "The cell is strained slightly along each independent direction, its atoms are relaxed, and the elastic constants are read from the stresses, in the ground state's own method and magnetic order. The moduli are Hill's means for a dense polycrystal at 0 K. They say how a perfect crystal gives at first, and nothing of when it yields or breaks. Our DFT code, VASP or ABINIT gives the forces and stresses, and our own scripts fit the constants to them. Outside our DFT code they also relax the atoms, and they correct VASP's stress for its cutoff."}, "notes": ["VASP strained the relaxed crystal, in MS2."], "structure": {"cell": {"a": 3.067, "c": 13.853}, "sites": [["Ta", "4f", "1/3", "2/3", 0.5902], ["Al", "2c", "1/3", "2/3", 0.25], ["C", "2a", 0, 0, 0]], "relaxed_in": "MS2", "starting_structure": "a calculated one from the Materials Project"}, "values": {"bulk_modulus_in_GPa": 208, "shear_modulus_in_GPa": 132, "Young's_modulus_in_GPa": 328}, "notes_on_the_results": {"notes": ["Elastic constants in GPa (atoms relaxed under strains of about 2%, x along a and y in the plane of a and b): C₁₁ = 361, C₁₂ = 124, C₁₃ = 138, C₃₃ = 348, C₄₄ = 166.", "A polycrystal, by Hill's mean: bulk modulus 208 GPa, shear modulus 132 GPa, Young's modulus 328 GPa, Poisson's ratio 0.24."]}, "run_times": {"this_calculation": ["The learned potential PET-OMat, finite-difference Hessian to precondition DFT's relaxation, 4 runs (8 atoms): 7 to 8 s each on 4 vCPUs (AMD EPYC), summing to 29 s.", "VASP, MS2 relaxation in a fixed cell for the elastic constants, 2 runs (8 atoms, 2,420 k-points): 3.2 min (2 steps) and 6.4 min (6 steps) on 16 vCPUs (AMD EPYC).", "VASP, MS2 relaxation in a fixed cell for the elastic constants, 2 runs (8 atoms, 2,420 k-points, 3 steps): 19 to 21 min each on 32 vCPUs (AMD EPYC).", "Together these used 24 vCPU-hours."]}}